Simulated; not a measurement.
{"formula": "CaNi2(AsO4)2", "space_group": "R-3", "property": "effective masses", "method": {"name": "r²SCAN+U without spin–orbit coupling or phonons, as the bare bands' conductivity masses, averaged over each edge's carriers at 300 K", "program": "The DFT code and BoltzTraP2 26.3.1"}, "notes": ["A carrier's mass is the harmonic mean over directions.", "The distance to the next band is the least at one k-point, among the states within 0.1 eV of the edge.", "The masses are averaged over magnetic domains.", "The moments are held in their order, which a real crystal may have lost at 300 K. Another order, even of nearly the same energy, can halve or double a heavy mass.", "These masses can depend strongly on the U, and with the same U two codes differed by a quarter in one of our tests. Real carriers in such a crystal may hop as small polarons, which are left out.", "The remaining notes are on the crystal's structure and ground state.", "In our tests on oxides of divalent Mn or Ni, the gap in r²SCAN with a U was mostly too narrow, by up to 1.8 eV.", "r²SCAN+U can choose the wrong magnetic order, or give one to a crystal that really has none."], "caution": "Some of these results are doubtful; see the notes after them.", "values": {"electron_mass_mₑ": 0.41, "electron_masses_by_direction_mₑ": {"in the ab plane": 0.39, "along c": 0.46}, "electron_density_of_states_mass_mₑ": 0.4, "effective_density_of_conduction_states_at_300_K_per_cm3": 6.4e+18, "distance_to_the_next_conduction_band_of_its_spin_eV": 0.54, "hole_mass_mₑ": 8.4, "hole_masses_by_direction_mₑ": {"in the ab plane": 9.8, "along c": 6.6}, "hole_density_of_states_mass_mₑ": 9.5, "effective_density_of_valence_states_at_300_K_per_cm3": 7.3e+20, "distance_to_the_next_valence_band_of_its_spin_eV": 0.0}, "structure": {"cell": {"a": 4.922, "c": 21.393}, "sites": [["Ca", "3a", 0, 0, 0], ["Ni", "6c", 0, 0, 0.1713], ["As", "6c", 0, 0, 0.4179], ["O", "6c", 0, 0, 0.3407], ["O", "18f", 0.0133, 0.3277, 0.1099]], "relaxed_in": "r²SCAN+U (U = 2.4 eV on Ni)", "starting_structure": "a calculated one from the Open Quantum Materials Database"}, "ground_state": {"method": "r²SCAN+U", "program": "dft", "energy_above_hull_meV_per_atom": 61, "magnetic_order": "antiferromagnetic"}, "notes_on_the_results": {"notes": ["The magnetic cell is twice as large as the crystal's primitive cell. That folds the bands, so the next band can be the same one, brought from another wavevector."], "on_the_method": {"known_error": "We have no test on magnets or on bands as narrow as its holes', whose masses depend strongly on the functional and the U, and whose real carriers often hop as small polarons."}}, "run_times": {"this_property": ["r²SCAN+U single point with band energies, 5 runs (26 atoms, 128 k-points, spin-polarised): from 45 s (bands at 106 k-points) to 94 s (bands at 320 k-points) on 16 vCPUs (AMD EPYC), summing to 5.7 min.", "BoltzTraP2, band interpolation and Boltzmann transport (26 atoms, 16 bands, 575 irreducible k-points): 11 s on 4 vCPUs (AMD EPYC).", "Together these used 92 vCPU-minutes."]}}